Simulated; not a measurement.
{"material": "amorphous SiO₂/largely crystalline HfO₂ with an oxide layer of V, at 3.6×10¹⁴ cations/cm²", "family": "thinner and thicker dipole layers between amorphous silica and largely crystalline hafnia", "design": {"dopant": "V", "codopant": null, "share": 50, "cations": 4}, "added_cations_1e14_per_cm2": {"V": 3.63}, "method": "Learned potentials made this structure. NEP89 quenched the two films, and PET-MAD relaxed them, and then, with every mass set to 25 u, melted the middle of the stack at 5000 K, held it at 3200 K for 4.5 ps, cooled it to 1400 K in 9 ps and then to 100 K, and relaxed it. r²SCAN at 500 eV (PAW, Γ point, dipole correction) then relaxed it for up to 12 steps, towards 0.12 eV/Å. Atoms tagged 0 stayed where the potentials put them, and those tagged 2 moved as one body. The undoped stacks' and crystalline oxides' values were calculated beforehand in the DFT code, with the same PAW files. A threshold shift is the vacuum step of a blank, which is the same stack with a layer of HfO₂, less this stack's. The blank's layer has as many cations as this one. What HSE06 adds to the blank is taken from a blank with eight. No cell was tested for whether bonds still join the silica to the hafnia.", "check_against_measurements": "At this dose the method failed its check. With La, Al and Y, mean shifts from the blank were 0.165 V off, where predicting no shift gives 0.166, though the three came out in the measured order. From the stack with no layer, which wasn't the check's zero, they were 0.05 V off. The measured values were interpolated or scaled from other doses, and the other elements and quantities are unchecked at this one. No measured shift was compared for V.", "limits": "There is no silicon channel, gate metal or fixed charge, and the layer was put at the interface by hand. The potentials have no explicit long-range electrostatics. PET-MAD's energies favour large dipoles more than r²SCAN's do, so it probably exaggerates differences between layers. The slab's free faces can set its gap. The melt's height is fixed by an assumed volume for each oxide, which the added thickness mostly repeats.", "note": "This is one small glass. Its step scatters from glass to glass by 0.6 to 1.2 V, depending on the layer, so only the mean of many is a prediction. A state's shares are as the DFT code divides it among the atoms, and another division would give other shares.", "zero_of_the_shifts": "The blank only adds HfO₂ to HfO₂, which should shift nothing, yet its vacuum step lies 0.21 ± 0.05 V from that of the stack with no layer, for an unknown cause. So the zero of these shifts is unsure by about that much, and those from the blank were mostly more negative than the measured ones. This layer's mean shift is negative from the blank and positive from the stack with no layer, so the calculation doesn't show which way it moves a threshold.", "threshold_shift_of_all_cells_V": {"mean": -0.183, "standard_error": 0.064, "cells": 127, "mean_from_the_stack_with_no_layer": 0.032}, "r2SCAN": {"vacuum_step_hafnia_less_silica_eV": -1.929, "slab_gap_eV": 2.386, "highest_filled_state_shares": {"Si": 0.04, "O": 0.94, "Hf": 0.0, "V": 0.01}, "lowest_empty_state_shares": {"Si": 0.02, "O": 0.29, "Hf": 0.01, "V": 0.69}, "threshold_shift_V": 0.528, "largest_force_left_eV_per_angstrom": 0.101, "dopants": {"V": {"effective_coordination_number": 3.94, "oxygen_bond_angstrom": 1.72, "share_of_its_oxygens_on_Si": 0.65, "share_of_its_oxygens_on_Hf": 0.29}}, "Si_O_Si_bridges": 41, "oxygens_on_one_Si": 14, "O_O_bonds": 0}, "structure_from_the_learned_potentials": {"cell_angstrom": [10.5, 10.5, 28.0], "elements": "Si O O Si Si Si Si O O Si Si O Si O O O O O O Si O O Si O O O O Si O Si O Si O O O O O O Si O O O Si O Si O Si Si O Si O Si Si O O Si O O O O O O O Si O Si O O O O O O O O O Hf Hf Hf O O O Hf O Hf O Hf O Hf Hf Hf O O O Hf O O Hf Hf O O Hf Hf O O O Hf O O Hf O O Hf O O O O O Hf Hf O O Hf O O Hf O O Hf Hf O O O O O O O O O O O Hf O O O V O O O O O O O O O V O V V", "tags": "00011000001101010111011001100101111101110100111110001101111001001010101012121222221222212211211211212121112211121121212211221222211121121121112211111111111111", "positions_angstrom": [[0.76, 0.581, 5.73], [4.452, 4.374, 7.896], [8.65, 3.185, 6.619], [7.086, 3.397, 11.291], [9.659, 4.512, 10.407], [4.683, 7.5, 6.429], [5.706, 1.906, 5.822], [0.191, 9.733, 6.436], [2.17, 0.05, 5.077], [8.631, 1.666, 6.03], [7.383, 6.196, 10.511], [5.526, 10.357, 9.479], [9.533, 9.768, 7.579], [8.532, 3.351, 15.011], [4.379, 6.017, 5.816], [2.307, 6.309, 11.906], [1.183, 1.844, 6.655], [1.941, 0.118, 10.519], [0.708, 4.494, 10.873], [8.276, 10.271, 12.619], [5.341, 3.475, 5.557], [6.168, 2.117, 15.496], [10.155, 7.96, 15.335], [3.704, 10.429, 7.332], [3.813, 7.754, 7.785], [2.754, 9.123, 12.605], [2.086, 6.17, 9.243], [9.352, 4.511, 7.222], [2.787, 3.875, 5.919], [2.109, 5.274, 10.628], [4.206, 8.718, 5.439], [9.702, 4.328, 14.322], [10.096, 10.02, 9.12], [10.018, 7.176, 13.984], [10.069, 3.11, 17.358], [7.182, 0.046, 11.463], [7.197, 1.58, 5.279], [6.23, 2.205, 10.613], [3.566, 3.456, 8.989], [7.082, 6.902, 9.088], [8.646, 0.603, 7.272], [7.0, 6.921, 11.881], [1.56, 3.396, 6.866], [2.054, 3.38, 8.411], [2.772, 7.622, 8.958], [8.718, 3.336, 11.076], [2.317, 7.913, 11.61], [2.837, 0.123, 11.913], [1.655, 8.728, 8.588], [7.62, 7.162, 7.578], [9.89, 1.242, 5.036], [4.726, 0.668, 8.362], [5.807, 0.662, 10.894], [2.043, 1.171, 12.895], [8.622, 8.436, 7.575], [0.948, 9.494, 9.833], [9.004, 5.977, 10.647], [3.951, 1.887, 9.196], [7.424, 0.321, 13.936], [9.582, 4.357, 8.818], [0.354, 4.46, 6.587], [0.84, 8.354, 11.01], [4.675, 0.869, 5.102], [4.265, 4.461, 6.271], [9.662, 0.692, 12.732], [3.661, 10.243, 5.707], [3.42, 8.057, 10.386], [8.454, 5.859, 6.994], [6.622, 4.749, 10.531], [5.608, 1.663, 7.439], [8.652, 8.748, 12.611], [6.298, 7.531, 6.691], [2.067, 3.306, 17.147], [6.566, 1.59, 22.961], [1.11, 8.546, 15.575], [5.128, 1.589, 21.436], [6.101, 1.738, 17.645], [10.383, 5.084, 21.431], [6.24, 10.338, 21.149], [9.011, 5.083, 22.9], [3.714, 6.844, 20.956], [10.378, 1.589, 21.433], [10.162, 8.569, 19.284], [5.126, 8.59, 21.441], [3.712, 10.342, 20.953], [7.713, 10.338, 22.534], [8.972, 3.329, 20.948], [3.26, 6.711, 18.884], [7.716, 6.837, 22.534], [7.717, 3.334, 22.532], [0.55, 1.302, 15.218], [2.307, 10.398, 17.224], [3.755, 8.594, 22.913], [0.812, 4.854, 17.354], [7.113, 6.506, 17.873], [8.966, 6.839, 20.949], [3.583, 10.371, 18.83], [8.826, 10.427, 18.827], [1.314, 8.589, 22.961], [9.796, 5.172, 18.983], [2.463, 6.839, 22.538], [8.818, 3.195, 18.86], [6.249, 3.337, 21.14], [2.319, 1.573, 19.056], [0.136, 3.24, 13.467], [3.382, 3.307, 18.853], [1.0, 3.337, 21.14], [6.572, 5.085, 22.961], [0.975, 1.524, 17.485], [9.725, 7.388, 16.878], [5.175, 10.353, 17.542], [2.465, 3.337, 22.535], [3.357, 4.232, 10.423], [2.459, 8.618, 19.059], [0.992, 6.839, 21.148], [4.886, 8.528, 19.345], [0.99, 10.34, 21.147], [8.872, 7.056, 18.698], [2.461, 10.34, 22.537], [9.007, 8.589, 22.904], [4.574, 6.817, 17.271], [5.936, 8.335, 17.667], [3.756, 1.589, 22.91], [3.721, 3.335, 20.952], [5.76, 5.056, 17.35], [6.241, 6.84, 21.15], [1.32, 5.086, 22.961], [10.377, 8.59, 21.433], [5.132, 5.086, 21.437], [2.2, 4.939, 19.122], [10.16, 1.575, 19.316], [10.26, 10.351, 17.46], [8.963, 10.34, 20.947], [4.805, 5.085, 19.247], [6.665, 3.297, 12.88], [6.567, 8.588, 22.964], [4.851, 1.651, 19.317], [6.458, 8.946, 15.768], [1.314, 1.592, 22.962], [7.643, 8.789, 18.692], [1.087, 8.746, 17.557], [4.709, 3.276, 17.328], [3.76, 5.088, 22.906], [9.006, 1.584, 22.906], [7.654, 10.063, 15.465], [7.199, 3.681, 17.819], [1.693, 6.719, 17.529], [7.577, 1.532, 19.107], [9.123, 9.28, 15.286], [6.112, 4.753, 15.325], [7.414, 7.072, 14.474], [8.848, 5.181, 13.256], [0.111, 4.979, 15.477], [7.76, 0.523, 16.901], [6.834, 3.383, 14.633], [4.411, 0.531, 11.746], [8.31, 6.99, 13.191], [0.467, 1.55, 13.601]]}, "structure_after_r2SCAN": {"cell_angstrom": [10.5, 10.5, 28.0], "elements": "Si O O Si Si Si Si O O Si Si O Si O O O O O O Si O O Si O O O O Si O Si O Si O O O O O O Si O O O Si O Si O Si Si O Si O Si Si O O Si O O O O O O O Si O Si O O O O O O O O O Hf Hf Hf O O O Hf O Hf O Hf O Hf Hf Hf O O O Hf O O Hf Hf O O Hf Hf O O O Hf O O Hf O O Hf O O O O O Hf Hf O O Hf O O Hf O O Hf Hf O O O O O O O O O O O Hf O O O V O O O O O O O O O V O V V", "tags": "00011000001101010111011001100101111101110100111110001101111001001010101012121222221222212211211211212121112211121121212211221222211121121121112211111111111111", "positions_angstrom": [[0.76, 0.581, 5.73], [4.452, 4.374, 7.896], [8.65, 3.185, 6.619], [7.09, 3.411, 11.337], [9.665, 4.492, 10.407], [4.683, 7.5, 6.429], [5.706, 1.906, 5.822], [0.191, 9.733, 6.436], [2.17, 0.05, 5.077], [8.631, 1.666, 6.03], [7.41, 6.203, 10.534], [5.543, 10.379, 9.49], [9.533, 9.768, 7.579], [8.57, 3.378, 15.066], [4.379, 6.017, 5.816], [2.293, 6.292, 11.899], [1.183, 1.844, 6.655], [1.948, 0.097, 10.536], [0.713, 4.464, 10.864], [8.28, 10.314, 12.675], [5.341, 3.475, 5.557], [6.195, 2.173, 15.564], [10.139, 8.031, 15.408], [3.704, 10.429, 7.332], [3.813, 7.754, 7.785], [2.75, 9.093, 12.615], [2.08, 6.158, 9.235], [9.352, 4.511, 7.222], [2.787, 3.875, 5.919], [2.106, 5.258, 10.621], [4.206, 8.718, 5.439], [9.737, 4.356, 14.367], [10.102, 10.018, 9.117], [10.024, 7.235, 14.066], [10.074, 3.217, 17.447], [7.183, 0.048, 11.512], [7.197, 1.58, 5.279], [6.226, 2.214, 10.685], [3.566, 3.454, 8.986], [7.11, 6.892, 9.099], [8.646, 0.603, 7.272], [7.048, 6.954, 11.9], [1.56, 3.396, 6.866], [2.054, 3.38, 8.411], [2.768, 7.609, 8.953], [8.716, 3.336, 11.102], [2.309, 7.893, 11.61], [2.837, 0.092, 11.93], [1.654, 8.716, 8.591], [7.62, 7.162, 7.578], [9.89, 1.242, 5.036], [4.726, 0.668, 8.362], [5.811, 0.661, 10.918], [2.047, 1.146, 12.924], [8.622, 8.436, 7.575], [0.95, 9.485, 9.833], [9.022, 5.957, 10.674], [3.957, 1.888, 9.198], [7.438, 0.391, 13.986], [9.582, 4.357, 8.818], [0.354, 4.46, 6.587], [0.835, 8.343, 11.009], [4.675, 0.869, 5.102], [4.265, 4.461, 6.271], [9.677, 0.728, 12.785], [3.661, 10.243, 5.707], [3.408, 8.04, 10.384], [8.454, 5.859, 6.994], [6.625, 4.767, 10.587], [5.608, 1.663, 7.439], [8.671, 8.794, 12.694], [6.298, 7.531, 6.691], [2.072, 3.412, 17.226], [6.547, 1.7, 23.04], [1.079, 8.655, 15.651], [5.108, 1.699, 21.514], [6.104, 1.843, 17.723], [10.364, 5.194, 21.51], [6.221, 10.448, 21.227], [8.991, 5.193, 22.978], [3.695, 6.954, 21.035], [10.359, 1.699, 21.511], [10.154, 8.67, 19.352], [5.106, 8.7, 21.52], [3.693, 10.452, 21.032], [7.694, 10.448, 22.612], [8.953, 3.439, 21.027], [3.27, 6.817, 18.95], [7.697, 6.947, 22.612], [7.697, 3.444, 22.61], [0.579, 1.34, 15.258], [2.3, 10.5, 17.313], [3.735, 8.704, 22.992], [0.814, 4.963, 17.417], [7.113, 6.609, 17.942], [8.947, 6.949, 21.028], [3.577, 10.476, 18.908], [8.822, 10.534, 18.892], [1.295, 8.699, 23.039], [9.793, 5.277, 19.072], [2.444, 6.949, 22.617], [8.82, 3.309, 18.94], [6.23, 3.447, 21.219], [2.312, 1.682, 19.137], [0.174, 3.27, 13.504], [3.386, 3.419, 18.921], [0.98, 3.447, 21.219], [6.552, 5.195, 23.04], [0.981, 1.631, 17.565], [9.733, 7.432, 16.953], [5.172, 10.465, 17.64], [2.446, 3.447, 22.613], [3.361, 4.228, 10.419], [2.452, 8.719, 19.135], [0.973, 6.949, 21.226], [4.883, 8.626, 19.417], [0.971, 10.45, 21.226], [8.862, 7.156, 18.777], [2.442, 10.45, 22.616], [8.987, 8.699, 22.983], [4.585, 6.916, 17.342], [5.941, 8.435, 17.743], [3.737, 1.699, 22.988], [3.702, 3.445, 21.031], [5.771, 5.154, 17.395], [6.222, 6.95, 21.229], [1.3, 5.196, 23.039], [10.358, 8.7, 21.512], [5.113, 5.196, 21.516], [2.197, 5.048, 19.195], [10.15, 1.678, 19.396], [10.256, 10.464, 17.529], [8.943, 10.45, 21.025], [4.806, 5.187, 19.319], [6.704, 3.341, 12.941], [6.547, 8.698, 23.042], [4.846, 1.775, 19.395], [6.382, 9.048, 15.827], [1.294, 1.702, 23.041], [7.645, 8.887, 18.769], [1.08, 8.846, 17.63], [4.715, 3.385, 17.386], [3.74, 5.198, 22.984], [8.987, 1.694, 22.985], [7.608, 10.14, 15.53], [7.196, 3.797, 17.923], [1.719, 6.822, 17.584], [7.577, 1.636, 19.172], [9.063, 9.318, 15.394], [6.18, 4.812, 15.393], [7.404, 7.151, 14.504], [8.871, 5.23, 13.33], [0.139, 5.012, 15.526], [7.753, 0.599, 16.969], [6.868, 3.431, 14.691], [4.41, 0.504, 11.764], [8.324, 7.038, 13.239], [0.492, 1.572, 13.64]]}, "run_times": ["melt and quench of 2 cells with the learned potential PET-MAD, 64 runs (158 atoms): 4,164 to 5,514 s each on 4 vCPUs (AMD EPYC).", "r²SCAN relaxation, 128 runs (158 atoms): 107 to 878 s each on 16 vCPUs (AMD EPYC, Intel Xeon).", "HSE06 single point, 4 runs (158 atoms): 490 to 1,251 s each on 16 vCPUs (AMD EPYC, Intel Xeon)."]}